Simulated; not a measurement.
{"formula": "Nd2NiO4", "space_group": "I4/mmm", "property": "band gap", "method": {"name": "HSE06, without phonons or spin–orbit coupling", "program": "our DFT code", "known_error": "In our tests on 44 magnetic insulators of 3d metals, HSE06 missed the measured gap, mostly an edge of absorption, by 0.7 eV on average, and was usually too wide."}, "notes": ["Whether the gap is direct is judged in the zone of the magnetic cell, which is twice as large as the crystal's primitive cell and folds its bands.", "Real 4f levels can lie within the gap, and absorb light below it.", "The remaining notes are on the crystal's structure and ground state.", "Nd is calculated as trivalent, with its 4f electrons held in the core, so their moment and levels are left out. Its PAW file is pslibrary's, regenerated with an added f projector that was set by agreement with VASP.", "r²SCAN+U can choose the wrong magnetic order, or give one to a crystal that really has none."], "caution": "The crystal's structure or ground state is in some doubt; see the notes after the results.", "values": {"band_gap_eV": 2.41, "gap_type": "indirect", "least_direct_gap_eV": 3.11, "sizes_of_the_largest_moments_within_atomic_spheres_μB": {"Ni": 1.61}}, "measured": ["Measured on Nd2NiO4 (low-temperature tetragonal (LTT) Ruddlesden-Popper, P42/ncm): ordered moment 1.59 μB (powder, for Ni, 1.5 K, earlier experiment).", "Measured on Nd2NiO4 (P42/ncm): ordered moment 1.59 μB (for Ni, at 1.5 K)."], "structure": {"cell": {"a": 3.832, "c": 12.301}, "sites": [["Nd", "4e", 0, 0, 0.3646], ["Ni", "2a", 0, 0, 0], ["O", "4c", 0, 0.5, 0], ["O", "4e", 0, 0, 0.1776]], "relaxed_in": "r²SCAN+U (U = 2.4 eV on Ni)", "starting_structure": "a calculated one from the Materials Project"}, "ground_state": {"method": "r²SCAN+U", "program": "our DFT code", "energy_above_hull_meV_per_atom": 46, "band_gap_eV": 1.52, "magnetic_order_without_4f_moments": "antiferromagnetic"}, "notes_on_the_results": {"notes": ["The remaining notes are on the crystal's structure and ground state.", "Another structure of this formula, a measured one (COD 1006025) in space group Cmce, lies 17 meV per atom below the crystal."]}, "run_times": {"this_property": ["Our DFT code, HSE06 single point with band energies (14 atoms, 36 k-points, bands at 3 k-points, spin-polarised): 2.9 min on 16 vCPUs (AMD EPYC)."]}}